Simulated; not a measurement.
{"formula": "Sc2Ti4Cu3N3", "space_group": "C2/c", "property": "orbital make-up of the electronic states", "method": {"name": "r²SCAN, with Löwdin's projections of the states", "program": "our DFT code", "known_error": "In our tests on 61 crystals, our DFT code and VASP agreed within 0.05 eV on a centre and 1 point on a share nine times in ten, but another choice of orbitals often changes a share by 10 to 60% of itself, and typically moves a centre by 0.1 eV, or by 0.3 for an early metal's d and 0.7 for a metal's p."}, "notes": ["Our DFT code projects the states on free atoms' orbitals, made orthogonal by Löwdin's method, and our own script averages over energy, so counts and shares are approximate.", "A shell's centre is the mean energy of the middle 80% of its filled states, over all its element's atoms, and its marks are the means around their 10% and 90% points. Its count includes its share of the bonds, so a formally empty shell has one too.", "What a shell has below the lowest energy that is counted, as in the 2s bands of N, O and F, is left out, so its count can be short.", "Energies are from the Fermi level, and states are counted down to −12 eV. A shell may have gaps between its marks, so its centre is a mean and needn't be a level. Weight in a distant band can pull a mark far out, and the centre too.", "Densities of states are of both spins, and are converged to about 5%, except beside narrow peaks and in dips. Those at the Fermi level are averaged over about 0.1 eV, so beside a steep edge they take in its tail.", "The rest of the states lies in shells that aren't named, such as most elements' outer s, or in no orbital, as between the atoms. Most metals' empty p shells aren't projected on, so their neighbours' counts and shares take in part of that weight.", "The d shell of Sc is wide enough to take in part of the neighbours' states, so its weight in the filled states and at the Fermi level can be too high."], "values": {"filled_shells": {"Sc 3d": {"electrons_per_atom": 1.7, "centre_eV": -2.27, "lower_mark_eV": -5.6, "upper_mark_eV": -0.3}, "Ti 3d": {"electrons_per_atom": 2.7, "centre_eV": -2.46, "lower_mark_eV": -5.7, "upper_mark_eV": -0.3}, "Cu 3d": {"electrons_per_atom": 9.7, "centre_eV": -3.16, "lower_mark_eV": -3.8, "upper_mark_eV": -2.3}, "N 2p": {"electrons_per_atom": 4.1, "centre_eV": -5.1, "lower_mark_eV": -6.3, "upper_mark_eV": -3.9}}, "states_at_the_fermi_level_per_eV_per_atom": 0.65, "mean_states_per_eV_per_atom_in_ranges_from_the_fermi_level": {"−1.5 to 0 eV": 0.62, "−0.3 to 0 eV": 0.62, "0 to 0.3 eV": 0.64, "0 to 1.5 eV": 0.56}, "shares_at_the_fermi_level_percent": {"Ti 3d": 49, "Sc 3d": 18, "Cu 3d": 7, "N 2p": 4, "the rest": 22}, "states_at_the_fermi_level_per_eV_per_atom_of_its_element": {"Sc 3d": 0.7, "Ti 3d": 0.95, "Cu 3d": 0.19, "N 2p": 0.095}}, "structure": {"cell": {"a": 9.055, "b": 5.234, "c": 13.451, "beta": 103.18}, "sites": [["Sc", "8f", 0.0438, 0.0821, 0.8875], ["Ti", "8f", 0.1105, 0.4104, 0.0826], ["Ti", "8f", 0.2255, 0.4185, 0.4174], ["Cu", "4e", 0, 0.4314, 0.25], ["Cu", "8f", 0.2413, 0.1565, 0.2503], ["N", "4c", 0.25, 0.25, 0], ["N", "8f", 0.0838, 0.2515, 0.5]], "relaxed_in": "r²SCAN", "starting_structure": "a calculated one from the Open Quantum Materials Database"}, "ground_state": {"method": "r²SCAN", "program": "our DFT code", "energy_above_hull_meV_per_atom": 78, "magnetic_order": "none"}, "notes_on_the_results": {"notes": ["Within 1.5 eV of the Fermi level the density of states, per eV and atom and averaged over about 0.1 eV, is highest (0.91) at −0.80 eV. Within 1.5 eV of the Fermi level it is lowest (0.32) at the lower end of that range."]}, "run_times": {"this_property": ["Our DFT code, r²SCAN single point with density of states (24 atoms, 8×8×8 k-mesh, 15×15×15 k-mesh for the density of states): 3.5 min on 16 vCPUs (AMD EPYC)."]}}